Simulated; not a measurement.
{"formula": "Sr2ScOsO6", "space_group": "P2_1/c", "property": "Bader charges", "method": {"name": "r²SCAN, with Bader's analysis of the density", "program": "our DFT code", "known_error": "In our tests on over 100 crystals, our DFT code's and VASP's mean charges of an element differed by 0.01 e in the median, and by about 0.3 e at most, in perchlorates, where our DFT code's match a calculation with all the electrons."}, "notes": ["A Bader charge is not an oxidation state: in a salt it's usually smaller, and in an alloy it also counts how the atoms share the space.", "Our own script averages the atoms' charges, and gives any maximum of the density on a bond between two like atoms of a non-metal or metalloid to those atoms.", "The values leave out spin–orbit coupling.", "The remaining notes are on the crystal's structure and ground state.", "The magnetic orders were compared without spin–orbit coupling, which is strong on Os, and can change which is lowest.", "r²SCAN can choose the wrong magnetic order, or give one to a crystal that really has none."], "caution": "The crystal's structure or ground state is in some doubt; see the notes after the results.", "structure": {"cell": {"a": 5.665, "b": 5.646, "c": 9.781, "beta": 125.31}, "sites": [["Sr", "4e", 0.253, 0.0157, 0.7504], ["Sc", "2a", 0, 0, 0], ["Os", "2d", 0.5, 0, 0.5], ["O", "4e", 0.2079, 0.0055, 0.2575], ["O", "4e", 0.2611, 0.7202, 0.0258], ["O", "4e", 0.3064, 0.2343, 0.0258]], "relaxed_in": "r²SCAN", "starting_structure": "a calculated one from the Open Quantum Materials Database"}, "values": {"mean_charges_e": {"Sr": 1.63, "Sc": 2.08, "Os": 2.34, "O": -1.28}, "mean_basin_volumes_Å3": {"Sr": 16.0, "Sc": 8.0, "Os": 10.4, "O": 12.9}}, "ground_state": {"method": "r²SCAN", "program": "our DFT code", "energy_above_hull_meV_per_atom": 0, "magnetic_order": "antiferromagnetic"}, "notes_on_the_results": {"notes": ["The remaining notes are on the crystal's structure and ground state.", "Without a U, the gap in r²SCAN of a compound with moments on an open d shell can be several times too narrow."]}, "run_times": {"this_property": ["Our DFT code, r²SCAN single point with Bader charges (20 atoms, 150 k-points, spin-polarised): 53 s on 16 vCPUs (Intel Xeon)."]}}